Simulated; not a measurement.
{"formula": "MnNi3", "space_group": "Pm-3m", "property": "phonon spectrum", "method": {"name": "harmonic phonons by finite displacements in r²SCAN", "program": "The DFT code for the forces and phonopy 4.13 for the interpolation, with our own scripts for the force constants and sums", "known_error": "In our tests on crystals that r²SCAN makes magnetic metals, the highest optical frequency at Γ, without any longitudinal shift, was typically 4% from the measured one and at worst 19% (12 crystals), but it gave a stable ferromagnet (hcp Co) a large imaginary mode in two programs."}, "notes": ["The force constants are from frozen waves at 4 distinct wavevectors, on a superlattice that is at least 7 Å across.", "The electrons are smeared by 0.15 eV, which weakens any anomaly that comes from the Fermi surface.", "On a superlattice under 10 Å across the displacements may be off by 5% or more, since it has few of the long waves on which they rest.", "The sums over the modes are given whether or not the crystal survives to each temperature, and leave out anharmonicity, thermal expansion, the electrons' part and the spins' part.", "The k-points can move a metal's low modes far: in our tests a denser mesh raised one by half in one metal, and made a large imaginary one real in another.", "An instability that the Fermi surface causes between the calculated wavevectors could be missed, as could a weak one to a uniform strain.", "The Debye temperature is that of a Debye spectrum with the same mean frequency, and can lie far from the usual one, which rests on the sound waves.", "The dispersion's lines are in the reciprocal axes of the conventional cell, and run from Γ up to the wave that doubles the primitive cell. A point with * is interpolated, which is least sure for the lowest branches, and can make a real mode imaginary. On a superlattice under 10 Å across, a low mode with * can be off by half or more, as one was in our test of HfVGe.", "The remaining notes are on the crystal's structure and ground state.", "r²SCAN can give a metal moments that are too large, or that the real one lacks, and can choose the wrong order."], "values": {"has_imaginary_modes": false, "highest_frequency_cm-1": 310, "optical_frequencies_at_gamma_cm-1": [215, 215, 215, 223, 223, 223, 298, 298, 298], "frequencies_at_zone_boundary_cm-1": {"R": [131, 131, 131, 148, 148, 172, 172, 172, 293, 310, 310, 310], "M": [152, 152, 161, 172, 214, 221, 221, 241, 253, 256, 281, 281], "X": [158, 158, 168, 168, 214, 221, 227, 244, 251, 251, 273, 273]}, "dispersion_cm-1": {"(ζ, 0, 0)": {"ζ = 0": [0, 0, 0, 215, 215, 215, 223, 223, 223, 298, 298, 298], "ζ = 1/8*": [47, 47, 65, 214, 214, 217, 224, 224, 224, 294, 296, 296], "ζ = 1/4*": [91, 91, 126, 205, 205, 221, 225, 232, 232, 282, 289, 289], "ζ = 3/8*": [130, 130, 179, 188, 188, 225, 227, 243, 243, 262, 280, 280], "ζ = 1/2": [158, 158, 168, 168, 214, 221, 227, 244, 251, 251, 273, 273]}, "(ζ, ζ, 0)": {"ζ = 0": [0, 0, 0, 215, 215, 215, 223, 223, 223, 298, 298, 298], "ζ = 1/8*": [53, 66, 98, 212, 216, 216, 220, 222, 231, 290, 294, 295], "ζ = 1/4*": [97, 128, 179, 199, 202, 209, 219, 221, 253, 274, 280, 288], "ζ = 3/8*": [130, 171, 176, 180, 189, 221, 223, 235, 257, 259, 277, 283], "ζ = 1/2": [152, 152, 161, 172, 214, 221, 221, 241, 253, 256, 281, 281]}, "(ζ, ζ, ζ)": {"ζ = 0": [0, 0, 0, 215, 215, 215, 223, 223, 223, 298, 298, 298], "ζ = 1/8*": [69, 69, 122, 210, 210, 217, 226, 227, 227, 286, 293, 293], "ζ = 1/4*": [120, 120, 188, 188, 201, 211, 218, 218, 233, 273, 294, 294], "ζ = 3/8*": [139, 139, 160, 160, 166, 182, 185, 185, 280, 294, 305, 305], "ζ = 1/2": [131, 131, 131, 148, 148, 172, 172, 172, 293, 310, 310, 310]}}, "density_of_states": {"bin_width_cm-1": 20, "percent_of_modes": [0, 0, 0, 1, 1, 2, 5, 8, 10, 13, 15, 10, 8, 9, 15, 2]}, "mean_frequency_cm-1": 213, "mean_frequency_by_element_cm-1": {"Mn": 224, "Ni": 209}, "debye_temperature_of_the_mean_frequency_K": 409, "widest_gap_cm-1": 0, "zero_point_energy_meV_per_atom": 39.6, "vibrational_free_energy_meV_per_atom": {"50 K": 39, "100 K": 38, "200 K": 25, "298 K": 3, "600 K": -109, "1000 K": -315}, "vibrational_entropy_J_per_K_mol_atoms": {"50 K": 1.0, "100 K": 6.1, "200 K": 17.7, "298 K": 26.4, "600 K": 43.0, "1000 K": 55.5}, "isochoric_heat_capacity_J_per_K_mol_atoms": {"50 K": 3.2, "100 K": 12.3, "200 K": 20.4, "298 K": 22.8, "600 K": 24.4, "1000 K": 24.7}, "isochoric_specific_heat_at_298_K_J_per_g_K": 0.394, "mean_on_site_force_constant_N_per_m": {"Mn": 174, "Ni": 161}, "rms_displacement_along_one_axis_at_298_K_Å": {"Mn": 0.063, "Ni": 0.064}, "rms_displacement_along_one_axis_at_0_K_Å": {"Mn": 0.039, "Ni": 0.039}}, "structure": {"cell": {"a": 3.549}, "sites": [["Mn", "1a", 0, 0, 0], ["Ni", "3c", 0, 0.5, 0.5]], "relaxed_in": "r²SCAN", "starting_structure": "a measured one from the Crystallography Open Database"}, "ground_state": {"method": "r²SCAN", "program": "dft", "energy_above_hull_meV_per_atom": 0, "magnetic_order": "ferromagnetic"}, "notes_on_the_results": {"notes": ["The zone's boundary is listed only where a wave doubles the cell. The softest mode there has 60% of its kinetic energy on Mn and 40% on Ni. Mn moves furthest.", "The spectrum has no gap wider than 6 cm⁻¹.", "The forces are those of its calculated ferromagnetic order at 0 K."]}, "run_times": {"this_property": ["r²SCAN single point (4 atoms, 3,456 k-points, spin-polarised): 41 s on 4 vCPUs (Intel Xeon).", "r²SCAN single point, 6 runs (spin-polarised): from 3.2 min (4 atoms, 3,456 k-points) to 8.1 min (8 atoms, 1,728 k-points) on 16 vCPUs, summing to 26 min.", "phonopy, phonon spectrum and thermal properties from given force constants (4 atoms): 2 s on 4 vCPUs (AMD EPYC).", "phonopy, phonon density of states from given force constants (4 atoms): 2 s on 4 vCPUs (AMD EPYC).", "phonopy, phonon dispersion from given force constants (4 atoms): 2 s on 4 vCPUs (AMD EPYC).", "Together these used 7.1 vCPU-hours."]}}